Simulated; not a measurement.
{"material": "GeBi₂Te₄ on BiTeCl", "family": "stacked monolayers of unlike semiconductors", "design": {"first": "BiTeCl", "second": "GeBi2Te4"}, "what": "The band offsets of one monolayer on another. The barrier for an electron is the second sheet's conduction edge less the first's, and for a hole the first's valence edge less the second's. Where a sheet's two faces are of different elements, the one named last faces the other sheet. A polar sheet's free structure may be given either way up. No sheet's stability was tested. Structures are Cartesian, in Å.", "method": "The programs are VASP 6.6.1 (our patched build r9) and our DFT code, both without spin polarisation. Each free sheet is relaxed in r²SCAN+rVV10 in VASP, within its structure type, after a rough relaxation in PBEsol. Its band edges against the vacuum are from HSE06 in VASP, plus a shift by spin–orbit coupling. Its r²SCAN edges, which are given for comparison, are also VASP's, without the coupling. For BiTeCl, the spin–orbit shift is the difference between HSE06's bands with and without the coupling, in our DFT code. That sheet's bands are then interpolated onto a finer k-mesh, with the help of r²SCAN's bands with the coupling, also from our DFT code. The rise in the vacuum level across BiTeCl is from HSE06 in VASP, plus what the coupling adds to it in our DFT code's HSE06. For GeBi₂Te₄, the spin–orbit shift is the difference between HSE06's bands with and without the coupling, in our DFT code. That sheet's bands are then interpolated onto a finer k-mesh, with the help of r²SCAN's bands with the coupling, also from our DFT code. A slightly strained common cell gives the spacing, the binding and the dipole that joining makes, which is added to the offsets. The stack is relaxed in r²SCAN+rVV10 in VASP, with no dipole correction. Its binding and dipole are from single points in r²SCAN+rVV10 in our DFT code, with a dipole correction and without spin–orbit coupling. The common cell stands for a twisted or incommensurate stack, on which the spacing and binding depend. The sheets' mixing of states and screening of each other are left out, as are excitons, and an alloy is one ordered cell. The check against measurements used only VASP, with spin–orbit shifts from r²SCAN, so the steps in our DFT code are untested against measurement.", "check_against_measurements": {"summary": "No barrier for electrons was scored against a measurement in this family. Five between dichalcogenides of Mo, W or Pt were missed by 0.07 eV on average (Baranowski 2017, Li 2021, Catanzaro 2023, Zhao 2024, Zhang 2025). The one that was found for another sheet, from MoS₂ into BN, is converted from two measurements for holes that disagree (Xing 2020, Huberich 2026), and the calculation is 1.3 eV under their mean. The barrier for holes failed its check, mostly through doubtful measurements that it missed by up to 2.8 eV, as from WSe₂ into SnS₂ (Zribi 2019). It was 0.4 to 0.5 eV too small into BN from three dichalcogenides (Ulstrup 2019, Sushko 2020, Magorrian 2022), and 0.4 too large from MoSe₂ into PbI₂ (Xiao 2020). From WS₂ into GaS it is 0.97 eV, against 0.58 for stoichiometric GaS and 0.92 for a sulphur-poor film (Lu 2021). The least change below is a guess from those misses. No binding energy was checked.", "properties": {"barrier for electrons": {"bar": "unchecked", "least_change_taken_as_resolved": "0.6 eV"}}, "failed": {"barrier for holes": "an error in a change of 1.12 eV, against a bar of 0.35 and 1.07 for predicting no change, mostly through three doubtful measurements among nine"}}, "caution": "Some of these results are doubtful; see the notes after them.", "first": {"name": "BiTeCl", "formula": "BiTeCl", "structure_type": "octahedra, like CdI₂", "edges_against_the_facing_vacuum_eV": {"r2SCAN": {"valence": -7.133, "conduction": -4.96}, "HSE06": {"valence": -7.416, "conduction": -4.944}, "HSE06_with_spin_orbit_shift": {"valence": -7.183, "conduction": -5.846}}, "edges_in_this_cell's_zone": ["Γ", "Γ"], "gap_eV": 1.337, "least_direct_gap_eV": 1.337, "vacuum_rise_from_far_to_facing_side_eV": 1.3, "before_relaxing": {"symbols": ["Cl", "Bi", "Te"], "cell": [[3.7752, 0.0, 0.0], [-1.8876, 3.269419, 0.0], [0.0, 0.0, 17.550974]], "positions": [[0.0, 2.179613, 7.0], [0.0, 0.0, 8.489593], [1.8876, 1.089806, 10.550974]]}, "relaxed": {"symbols": ["Cl", "Bi", "Te"], "cell": [[4.247868, 0.0, 0.0], [-2.123934, 3.678762, 0.0], [0.0, 0.0, 17.38931]], "positions": [[-0.0, 2.452508, 7.0], [-0.0, 0.0, 8.623537], [2.123934, 1.226254, 10.38931]]}}, "second": {"name": "GeBi2Te4", "formula": "GeBi2Te4", "structure_type": "seven planes, like GeBi₂Te₄", "edges_against_the_facing_vacuum_eV": {"r2SCAN": {"valence": -5.325, "conduction": -4.1}, "HSE06": {"valence": -5.469, "conduction": -4.064}, "HSE06_with_spin_orbit_shift": {"valence": -5.32, "conduction": -4.788}}, "edges_in_this_cell's_zone": ["0.39 Å⁻¹ from Γ", "Γ"], "gap_eV": 0.532, "least_direct_gap_eV": 0.641, "vacuum_rise_from_far_to_facing_side_eV": -0.0, "before_relaxing": {"symbols": ["Ge", "Te", "Te", "Bi", "Bi", "Te", "Te"], "cell": [[4.359044, 0.0, 0.0], [-2.179522, 3.775043, 0.0], [0.0, 0.0, 25.003277]], "positions": [[0.0, -0.0, 12.501639], [0.0, 2.516695, 10.839221], [2.179522, 1.258348, 14.164056], [2.179522, 1.258348, 8.738239], [0.0, 2.516695, 16.265038], [0.0, -0.0, 7.0], [0.0, -0.0, 18.003277]]}, "relaxed": {"symbols": ["Ge", "Te", "Te", "Bi", "Bi", "Te", "Te"], "cell": [[4.322099, 0.0, 0.0], [-2.161049, 3.743047, 0.0], [0.0, 0.0, 25.002492]], "positions": [[0.0, 0.0, 12.501247], [0.0, 2.495365, 10.846058], [2.161049, 1.247682, 14.156435], [2.161049, 1.247682, 8.742916], [-0.0, 2.495365, 16.259577], [0.0, 0.0, 7.000001], [0.0, 0.0, 18.002493]]}}, "alignment": "type III, with the conduction edge of BiTeCl 0.45 eV below the valence edge of GeBi₂Te₄", "barriers_from_first_into_second_eV": {"electron": 0.986, "hole": -1.791}, "stack": {"principal_strains": [[0.0088, 0.0088], [-0.0086, -0.0086]], "spacing_A": 3.435, "rigid_binding_meV_per_A2": 10.51, "rise_of_second_sheet_by_the_dipole_eV": -0.072, "before_relaxing": {"symbols": ["Cl", "Bi", "Te", "Cl", "Bi", "Te", "Cl", "Bi", "Te", "Cl", "Bi", "Te", "Cl", "Bi", "Te", "Cl", "Bi", "Te", "Cl", "Bi", "Te", "Ge", "Te", "Te", "Bi", "Bi", "Te", "Te", "Ge", "Te", "Te", "Bi", "Bi", "Te", "Te", "Ge", "Te", "Te", "Bi", "Bi", "Te", "Te", "Ge", "Te", "Te", "Bi", "Bi", "Te", "Te", "Ge", "Te", "Te", "Bi", "Bi", "Te", "Te", "Ge", "Te", "Te", "Bi", "Bi", "Te", "Te", "Ge", "Te", "Te", "Bi", "Bi", "Te", "Te"], "cell": [[11.337427, 0.0, 0.0], [5.668713, 9.818498, 0.0], [0.0, 0.0, 31.820802]], "positions": [[11.337426, 6.545665, 10.38931], [13.766875, 7.013213, 8.765773], [12.147242, 8.883403, 7.0], [8.098162, 3.74038, 10.38931], [10.52761, 4.207928, 8.765773], [8.907978, 6.078118, 7.0], [4.858897, 0.935095, 10.38931], [7.288346, 1.402643, 8.765773], [5.668713, 3.272833, 7.0], [7.288345, 7.948308, 10.38931], [9.717794, 8.415856, 8.765773], [2.429449, 0.467548, 7.0], [4.049081, 5.143023, 10.38931], [6.478529, 5.61057, 8.765773], [4.858897, 7.480761, 7.0], [12.147243, 2.337738, 10.38931], [3.239265, 2.805285, 8.765773], [12.957059, 4.675475, 7.0], [14.576691, 9.350951, 10.38931], [0.0, 0.0, 8.765773], [9.717794, 1.87019, 7.0], [13.267059, 8.585856, 19.319556], [11.647426, 6.715665, 20.974745], [10.837611, 9.053403, 17.664368], [10.837611, 9.053403, 23.077887], [11.647426, 6.715665, 15.561226], [13.267059, 8.585856, 24.820802], [13.267059, 8.585856, 13.81831], [12.457243, 4.377928, 19.319556], [10.83761, 2.507737, 20.974745], [10.027795, 4.845475, 17.664368], [10.027795, 4.845475, 23.077887], [10.83761, 2.507737, 15.561226], [12.457243, 4.377928, 24.820802], [12.457243, 4.377928, 13.81831], [9.217978, 7.183213, 19.319556], [7.598345, 5.313022, 20.974745], [6.78853, 7.65076, 17.664368], [6.78853, 7.65076, 23.077887], [7.598345, 5.313022, 15.561226], [9.217978, 7.183213, 24.820802], [9.217978, 7.183213, 13.81831], [8.408162, 2.975285, 19.319556], [6.788529, 1.105095, 20.974745], [5.978714, 3.442833, 17.664368], [5.978714, 3.442833, 23.077887], [6.788529, 1.105095, 15.561226], [8.408162, 2.975285, 24.820802], [8.408162, 2.975285, 13.81831], [5.168897, 5.78057, 19.319556], [3.549265, 3.91038, 20.974745], [14.076876, 6.248118, 17.664368], [14.076876, 6.248118, 23.077887], [3.549265, 3.91038, 15.561226], [5.168897, 5.78057, 24.820802], [5.168897, 5.78057, 13.81831], [4.359081, 1.572643, 19.319556], [8.408162, 9.52095, 20.974745], [1.929633, 2.04019, 17.664368], [1.929633, 2.04019, 23.077887], [8.408162, 9.52095, 15.561226], [4.359081, 1.572643, 24.820802], [4.359081, 1.572643, 13.81831], [0.31, 0.17, 19.319556], [15.696507, 8.118308, 20.974745], [9.217979, 0.637547, 17.664368], [9.217979, 0.637547, 23.077887], [15.696507, 8.118308, 15.561226], [0.31, 0.17, 24.820802], [0.31, 0.17, 13.81831]]}, "relaxed": {"symbols": ["Cl", "Bi", "Te", "Cl", "Bi", "Te", "Cl", "Bi", "Te", "Cl", "Bi", "Te", "Cl", "Bi", "Te", "Cl", "Bi", "Te", "Cl", "Bi", "Te", "Ge", "Te", "Te", "Bi", "Bi", "Te", "Te", "Ge", "Te", "Te", "Bi", "Bi", "Te", "Te", "Ge", "Te", "Te", "Bi", "Bi", "Te", "Te", "Ge", "Te", "Te", "Bi", "Bi", "Te", "Te", "Ge", "Te", "Te", "Bi", "Bi", "Te", "Te", "Ge", "Te", "Te", "Bi", "Bi", "Te", "Te", "Ge", "Te", "Te", "Bi", "Bi", "Te", "Te"], "cell": [[11.337427, 0.0, 0.0], [5.668713, 9.818498, 0.0], [0.0, 0.0, 31.82819]], "positions": [[11.341219, 6.546622, 10.366018], [13.766498, 7.012266, 8.751375], [12.146288, 8.882082, 7.000248], [8.091492, 3.758658, 10.325661], [10.529852, 4.208429, 8.749611], [8.908049, 6.076126, 7.0], [4.87068, 0.919084, 10.324813], [7.289312, 1.399479, 8.741437], [5.66798, 3.273107, 7.001271], [7.283608, 7.94826, 10.363362], [9.71685, 8.415072, 8.751136], [2.429702, 0.46595, 7.00018], [4.03242, 5.133249, 10.342854], [6.481179, 5.613602, 8.747561], [4.857047, 7.483031, 7.000132], [12.146718, 2.33548, 10.360844], [3.235145, 2.807399, 8.746396], [12.95754, 4.676893, 7.000196], [14.589825, 9.358377, 10.351511], [-0.000189, -0.000836, 8.756396], [9.720628, 1.870932, 7.000258], [13.268575, 8.584341, 19.302549], [11.646766, 6.715851, 20.960395], [10.8346, 9.052331, 17.655933], [10.838218, 9.054776, 23.069812], [11.647238, 6.715526, 15.530689], [13.266823, 8.5856, 24.827399], [13.255869, 8.578266, 13.779758], [12.455786, 4.378688, 19.301365], [10.838123, 2.506667, 20.960071], [10.029111, 4.842408, 17.658272], [10.027713, 4.845119, 23.070025], [10.840276, 2.506951, 15.536971], [12.456916, 4.378073, 24.827723], [12.457793, 4.382741, 13.769911], [9.219393, 7.182752, 19.303885], [7.598475, 5.312536, 20.96045], [6.787329, 7.650047, 17.651716], [6.788982, 7.650828, 23.070177], [7.598309, 5.317856, 15.541826], [9.21806, 7.183031, 24.826784], [9.222037, 7.182918, 13.771862], [8.409319, 2.978235, 19.303287], [6.787726, 1.105571, 20.96104], [5.978991, 3.443363, 17.65272], [5.978434, 3.442516, 23.068983], [6.790896, 1.10297, 15.548506], [8.408285, 2.975226, 24.827803], [8.412872, 2.961425, 13.801427], [5.167056, 5.779659, 19.303344], [3.550167, 3.910994, 20.960483], [14.07646, 6.251484, 17.65845], [14.076927, 6.247038, 23.070414], [3.545836, 3.91114, 15.541363], [5.169008, 5.780712, 24.827408], [5.182528, 5.784597, 13.786183], [4.357828, 1.571879, 19.302182], [8.40742, 9.520774, 20.95986], [1.932396, 2.040022, 17.654102], [1.930501, 2.040779, 23.070273], [8.405226, 9.517741, 15.538494], [4.35889, 1.573355, 24.82819], [4.350179, 1.58646, 13.802182], [0.309685, 0.170629, 19.305608], [15.696911, 8.118813, 20.959941], [9.218156, 0.638257, 17.652833], [9.217042, 0.638199, 23.069738], [15.698973, 8.119384, 15.536016], [0.309906, 0.170104, 24.826342], [0.30677, 0.168536, 13.769424]]}}, "notes_on_the_results": {"warnings": ["Whatever its alignment is said to be, the junction has next to no gap, by HSE06's or r²SCAN's edges or at the k-points of the strained stack. Electrons can then cross between the sheets, which the stack's coarse k-mesh counts badly, so the dipole, the barriers and the type of alignment are unreliable."]}, "run_times": ["HSE06 bands of a free sheet in our DFT code, on 12×12 k-points, 2 runs (3 to 7 atoms): 20 to 44 s each on 16 vCPUs (Intel Xeon).", "HSE06 bands of a free sheet with spin–orbit coupling in our DFT code, on 12×12 k-points, 2 runs (3 to 7 atoms): 348 to 2,138 s each on 16 vCPUs (Intel Xeon).", "r²SCAN bands of a free sheet with spin–orbit coupling in our DFT code, on 24×24 k-points, 2 runs (3 to 7 atoms): 29 to 67 s each on 16 vCPUs (AMD EPYC, Intel Xeon).", "single point in r²SCAN+rVV10, in our DFT code, 2 runs (49 to 70 atoms): 17 to 92 s each on 16 vCPUs (AMD EPYC, Intel Xeon).", "single point in r²SCAN+rVV10, in our DFT code (21 atoms): 16 s on 8 vCPUs (AMD EPYC)."]}